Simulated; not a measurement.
{"material": "Ni₂Ga₃ on 4H-SiC(000-1)", "family": "contacts to silicon carbide", "design": {"semiconductor": "4H-SiC", "face": "(000-1)", "contact": "Ni2Ga3"}, "name": "Ni₂Ga₃ on 4H-SiC(000-1)", "semiconductor": "4H-SiC", "semiconductor_face": "(000-1)", "contact": "Ni2Ga3", "contact_structure": "relaxed from COD 7221118", "contact_space_group": "P-3m1", "spin": "none, so any magnetic order is left out", "terminating_element": null, "segregated_element": null, "method": "Periodic cells of alternating semiconductor and contact, each with two interfaces and its own orientation of the contact, which takes the strain. The learned potential PET-MAD chose each cell's endings and arrangement. Our DFT code then relaxed all but the semiconductor's middle in r²SCAN (PAW, 480 eV). A barrier joins r²SCAN's Fermi level to the bulk's HSE06 band edges through the electrostatic potential in that middle, with spin–orbit coupling in the valence edge. It is the named face's, and the interface energy is the mean of that face's and the opposite one's. The interface energy is against the bulk semiconductor and the strained contact, whose strain energy is the learned potential's, at the chemical potentials given, which are in the middle of any range that is left free, and against the pure element for any added atoms. That with no reservoir has each cell at the potentials that favour it least, of those that the two crystals allow. A relaxation has settled once its forces are under 0.12 eV/Å and the next step promises under 0.03 eV, or once they are under 0.35 eV/Å and two steps have gained under 0.03 eV.", "check_against_measurements": {"summary": "This method failed its comparison with measurements on such contacts. Against 8 published barriers of cleanly laid or reacted contacts on bare 6H-SiC, it was 0.39 eV off (root mean square), and 0.18 eV too high on average. Seven more, on oxygen-covered 3C-SiC, were 0.71 eV too low. Over all 15, the difference between two contacts was 0.51 eV off, which is worse than the 0.41 eV of predicting none, and had the right sign in only 12 of 23 pairs that differ by 0.2 eV or more. Most compounds, and interface energies, are unchecked. The calculated gaps are 0.11 to 0.14 eV under the measured ones in Hara's thesis (Kyoto University). So these values are this method's, and aren't known to be a real contact's.", "properties": {}}, "notes": ["with one cell, the barrier is that of the arrangement found, and another search could give a different one", "on this polar face the barrier is rough, as the potential's slope in the semiconductor's middle is followed in a straight line to the face", "every interface is clean and at 0 K; the search lets the outer 3 to 4 Å of each crystal mix, which for a reactive metal can take up most or all of the contact, as that may be only 11 Å thick", "the search is short and can miss the lowest arrangement, and the barriers have no image lowering or band bending", "the k-mesh is shifted to leave out the zone's centre, so states at a band's very edge aren't sampled; a negative barrier means that the Fermi level lies in the band, and its size is rough", "VASP supplied the band edges' small steps from the k-mesh to the true extrema, and the spin–orbit shift", "the search could add or remove outer atoms, so the element that meets the contact needn't be the one that usually ends this face"], "electron_barrier_eV": 1.51, "hole_barrier_eV": 1.63, "hse06_band_gap_eV": 3.14, "interface_energy_J_per_m2": 2.08, "interface_energy_with_no_reservoir_J_per_m2": 2.83, "values_are": "means over the cells", "cells_without_a_result": 0, "barrier_standard_error_eV": 0.27, "barrier_standard_error_is": "from the 0.27 eV by which such a contact's cells usually scatter", "chemical_potentials_against_the_elements_eV": {"Si": -0.36, "C": -0.36, "Ni": -0.53, "Ga": -0.35}, "cells": [{"contact_face": "(0001)", "contact_strains_percent": [1.2, 1.2], "area_angstrom2": 57.4, "formula": "C56Ga28Ni24Si63", "electron_barrier_eV": 1.51, "hole_barrier_eV": 1.63, "interface_energy_J_per_m2": 2.08, "rough_electron_barrier_at_the_opposite_face_eV": 1.58, "k_mesh": [4, 4, 1], "largest_force_eV_per_angstrom": 0.104, "relaxation_settled": true, "thickest_mixed_layer_angstrom": 0.0, "contact_atoms": 52, "contact_atoms_over_3.6_angstrom_from_the_semiconductors": 28, "structure_from_the_learned_potential": {"lattice_angstrom": [[6.152, 5.327, 0.0], [-7.689, 2.664, 0.0], [-0.05, 2.588, 34.389]], "species": ["Ga", "Ga", "Ga", "Ga", "Ni", "Ni", "Ni", "Ni", "Ga", "Ga", "Ga", "Ga", "Ni", "Ni", "Ni", "Ni", "Si", "Si", "Si", "Si", "Si", "Si", "Si", "C", "C", "C", "C", "C", "C", "C", "Si", "Si", "Si", "Si", "Si", "Si", "Si", "C", "C", "C", "C", "C", "C", "C", "Si", "Si", "Si", "Si", "Si", "Si", "Si", "C", "C", "C", "C", "C", "C", "C", "Si", "Si", "Si", "Si", "Si", "Si", "Si", "C", "C", "C", "C", "C", "C", "C", "Si", "Si", "Si", "Si", "Si", "Si", "Si", "C", "C", "C", "C", "C", "C", "C", "Si", "Si", "Si", "Si", "Si", "Si", "Si", "C", "C", "C", "C", "C", "C", "C", "Si", "Si", "Si", "Si", "Si", "Si", "Si", "C", "C", "C", "C", "C", "C", "C", "Si", "Si", "Si", "Si", "Si", "Si", "Si", "C", "C", "C", "C", "C", "C", "C", "Si", "Si", "Si", "Si", "Si", "Si", "Si", "Ni", "Ni", "Ni", "Ni", "Ga", "Ga", "Ga", "Ga", "Ni", "Ni", "Ni", "Ni", "Ga", "Ga", "Ga", "Ga", "Ga", "Ga", "Ga", "Ga", "Ni", "Ni", "Ni", "Ni", "Ga", "Ga", "Ga", "Ga", "Ni", "Ni", "Ni", "Ni", "Ga", "Ga", "Ga", "Ga"], "cartesian_positions_angstrom": [[-4.552, 2.741, -14.796], [-0.703, 1.389, -14.618], [2.361, 4.088, -14.587], [-1.51, 5.395, -14.575], [4.661, 4.516, -13.559], [0.717, 5.82, -13.506], [-2.19, 3.104, -13.52], [1.617, 1.954, -13.498], [-3.712, 4.9, -12.92], [-0.707, 7.723, -12.918], [3.042, 6.236, -12.88], [0.038, 3.638, -12.789], [-4.561, 2.727, -12.578], [-0.806, 1.383, -12.235], [2.436, 3.976, -12.173], [-1.477, 5.544, -12.143], [1.512, 2.669, -10.435], [-1.515, 2.668, -10.412], [0.025, 5.309, -10.405], [-3.053, 5.295, -10.389], [0.0, 0.06, -10.401], [-4.612, 2.669, -10.405], [3.041, 5.332, -10.365], [-1.528, 6.246, -9.825], [3.087, 3.532, -9.807], [-1.566, 0.886, -9.765], [-3.054, 3.539, -9.753], [-6.15, 3.574, -9.757], [1.523, 6.219, -9.741], [0.004, 3.554, -9.733], [-1.532, 6.218, -7.886], [3.074, 3.548, -7.877], [-1.543, 0.892, -7.859], [-3.068, 3.55, -7.868], [-6.154, 3.562, -7.872], [1.532, 6.217, -7.86], [0.002, 3.554, -7.854], [4.614, 4.436, -7.271], [-0.006, 7.11, -7.257], [-4.61, 4.441, -7.257], [-3.08, 1.777, -7.246], [-1.535, 4.449, -7.254], [1.544, 4.438, -7.249], [-0.005, 1.777, -7.246], [-0.001, 1.777, -5.349], [1.54, 4.44, -5.35], [-4.612, 4.441, -5.354], [4.614, 4.439, -5.357], [-3.076, 1.777, -5.349], [-1.537, 4.446, -5.352], [-0.002, 7.107, -5.354], [-6.151, 3.554, -4.724], [3.077, 3.552, -4.724], [-3.074, 3.554, -4.724], [-1.539, 6.219, -4.724], [-1.538, 0.886, -4.724], [-0.0, 3.554, -4.724], [1.536, 6.217, -4.724], [-6.152, 3.552, -2.832], [3.076, 3.552, -2.832], [-3.076, 3.552, -2.832], [-1.538, 6.215, -2.832], [-1.538, 0.888, -2.832], [0.0, 3.552, -2.832], [1.538, 6.215, -2.832], [-4.614, 2.664, -2.209], [-3.076, 5.327, -2.209], [-1.538, 2.664, -2.209], [0.0, 5.327, -2.209], [0.0, 0.0, -2.209], [1.538, 2.664, -2.209], [3.076, 5.327, -2.209], [-4.614, 2.664, -0.315], [-3.076, 5.327, -0.315], [-1.538, 2.664, -0.315], [0.0, 5.327, -0.315], [0.0, 0.0, -0.315], [1.538, 2.664, -0.315], [3.076, 5.327, -0.315], [-6.152, 3.552, 0.315], [3.076, 3.552, 0.315], [-3.076, 3.552, 0.315], [-1.538, 6.215, 0.315], [-1.538, 0.888, 0.315], [0.0, 3.552, 0.315], [1.538, 6.215, 0.315], [-6.152, 3.552, 2.203], [3.076, 3.552, 2.203], [-3.076, 3.552, 2.203], [-1.538, 6.215, 2.203], [-1.538, 0.888, 2.203], [0.0, 3.552, 2.203], [1.538, 6.215, 2.203], [0.0, 1.776, 2.826], [1.538, 4.44, 2.826], [-4.614, 4.44, 2.826], [4.614, 4.44, 2.826], [-3.076, 1.776, 2.826], [-1.538, 4.44, 2.826], [0.0, 7.103, 2.826], [-0.005, 1.774, 4.728], [1.537, 4.438, 4.715], [-4.628, 4.445, 4.716], [4.618, 4.436, 4.729], [-3.074, 1.76, 4.716], [-1.526, 4.448, 4.716], [0.001, 7.108, 4.728], [-6.168, 3.555, 5.376], [3.069, 3.561, 5.36], [-3.076, 3.551, 5.275], [-1.527, 6.226, 5.377], [-1.534, 0.872, 5.378], [0.012, 3.552, 5.36], [1.533, 6.202, 5.359], [-3.076, 3.549, 7.118], [1.524, 6.203, 7.256], [3.072, 3.566, 7.257], [0.015, 3.543, 7.258], [-6.165, 3.551, 7.284], [-1.53, 6.224, 7.285], [-1.534, 0.873, 7.286], [-3.07, 5.308, 7.76], [-4.602, 2.675, 7.76], [-1.556, 2.664, 7.762], [1.554, 2.653, 7.926], [-0.015, 5.314, 7.925], [3.072, 5.343, 7.926], [-0.0, -0.002, 8.009], [-3.282, 5.043, 9.592], [-1.679, 2.982, 9.594], [-4.265, 2.633, 9.593], [2.048, 2.61, 9.803], [-0.298, 4.908, 9.803], [2.862, 5.796, 9.803], [-7.688, 2.661, 10.017], [1.539, 4.437, 11.099], [-1.532, 1.444, 11.12], [-2.022, 5.94, 11.118], [-5.673, 3.264, 11.121], [3.854, 4.728, 11.996], [0.132, 6.297, 11.996], [0.633, 2.288, 12.001], [-3.071, 3.547, 12.028], [-3.783, 1.311, 12.552], [-0.778, 4.054, 12.55], [3.033, 2.62, 12.537], [0.001, -0.001, 12.584], [-2.274, 5.77, 13.585], [-1.548, 1.747, 13.592], [-5.394, 3.122, 13.587], [1.538, 4.44, 13.587], [-0.769, 3.978, 14.954], [-4.595, 5.33, 14.925], [-3.851, 1.34, 14.959], [-7.686, 2.66, 14.981], [-1.537, 1.777, 16.007], [-5.378, 3.103, 16.0], [1.54, 4.441, 15.988], [-2.302, 5.769, 15.995], [-3.071, 3.551, 16.697], [0.772, 2.215, 16.692], [0.002, 6.213, 16.67], [3.846, 4.885, 16.692], [-0.759, 3.991, 17.364], [-4.612, 5.328, 17.301], [-3.844, 1.336, 17.376], [-7.691, 2.66, 17.387], [-1.539, 1.77, 18.425], [-5.406, 3.06, 18.434], [1.516, 4.48, 18.426], [-2.251, 5.774, 18.423]]}, "structure_relaxed_in_r2scan": {"lattice_angstrom": [[6.152, 5.327, 0.0], [-7.689, 2.664, 0.0], [-0.05, 2.318, 34.497]], "species": ["Ga", "Ga", "Ga", "Ga", "Ni", "Ni", "Ni", "Ni", "Ga", "Ga", "Ga", "Ga", "Ni", "Ni", "Ni", "Ni", "Si", "Si", "Si", "Si", "Si", "Si", "Si", "C", "C", "C", "C", "C", "C", "C", "Si", "Si", "Si", "Si", "Si", "Si", "Si", "C", "C", "C", "C", "C", "C", "C", "Si", "Si", "Si", "Si", "Si", "Si", "Si", "C", "C", "C", "C", "C", "C", "C", "Si", "Si", "Si", "Si", "Si", "Si", "Si", "C", "C", "C", "C", "C", "C", "C", "Si", "Si", "Si", "Si", "Si", "Si", "Si", "C", "C", "C", "C", "C", "C", "C", "Si", "Si", "Si", "Si", "Si", "Si", "Si", "C", "C", "C", "C", "C", "C", "C", "Si", "Si", "Si", "Si", "Si", "Si", "Si", "C", "C", "C", "C", "C", "C", "C", "Si", "Si", "Si", "Si", "Si", "Si", "Si", "C", "C", "C", "C", "C", "C", "C", "Si", "Si", "Si", "Si", "Si", "Si", "Si", "Ni", "Ni", "Ni", "Ni", "Ga", "Ga", "Ga", "Ga", "Ni", "Ni", "Ni", "Ni", "Ga", "Ga", "Ga", "Ga", "Ga", "Ga", "Ga", "Ga", "Ni", "Ni", "Ni", "Ni", "Ga", "Ga", "Ga", "Ga", "Ni", "Ni", "Ni", "Ni", "Ga", "Ga", "Ga", "Ga"], "cartesian_positions_angstrom": [[-4.552, 3.023, -14.83], [-0.688, 1.64, -14.724], [2.356, 4.341, -14.702], [-1.52, 5.654, -14.605], [4.636, 4.755, -13.624], [0.718, 6.078, -13.597], [-2.206, 3.367, -13.626], [1.633, 2.165, -13.578], [-3.711, 5.185, -12.917], [-0.718, 7.936, -12.926], [3.05, 6.486, -12.809], [0.001, 3.875, -12.81], [-4.562, 2.992, -12.59], [-0.773, 1.639, -12.397], [2.318, 4.234, -12.348], [-1.467, 5.766, -12.073], [1.549, 2.691, -10.477], [-1.493, 2.585, -10.42], [0.034, 5.266, -10.379], [-3.071, 5.238, -10.362], [-0.029, 0.059, -10.438], [-4.611, 2.626, -10.423], [3.032, 5.251, -10.371], [-1.535, 6.217, -9.848], [3.106, 3.477, -9.732], [-1.586, 0.822, -9.728], [-3.035, 3.481, -9.763], [-6.155, 3.557, -9.8], [1.524, 6.185, -9.742], [0.011, 3.515, -9.73], [-1.535, 6.194, -7.895], [3.083, 3.506, -7.852], [-1.55, 0.849, -7.856], [-3.06, 3.511, -7.877], [-6.155, 3.54, -7.899], [1.533, 6.188, -7.865], [0.008, 3.522, -7.861], [4.621, 4.402, -7.244], [-0.008, 7.086, -7.266], [-4.608, 4.398, -7.247], [-3.08, 1.746, -7.235], [-1.531, 4.424, -7.256], [1.547, 4.41, -7.239], [-0.005, 1.746, -7.245], [-0.0, 1.761, -5.354], [1.541, 4.425, -5.35], [-4.612, 4.419, -5.354], [4.618, 4.422, -5.349], [-3.076, 1.762, -5.348], [-1.536, 4.431, -5.356], [-0.004, 7.094, -5.36], [-6.152, 3.54, -4.72], [3.078, 3.536, -4.721], [-3.072, 3.54, -4.72], [-1.536, 6.204, -4.719], [-1.538, 0.874, -4.719], [0.0, 3.54, -4.722], [1.534, 6.205, -4.722], [-6.152, 3.552, -2.832], [3.076, 3.552, -2.832], [-3.076, 3.552, -2.832], [-1.538, 6.215, -2.832], [-1.538, 0.888, -2.832], [0.0, 3.552, -2.832], [1.538, 6.215, -2.832], [-4.614, 2.664, -2.209], [-3.076, 5.327, -2.209], [-1.538, 2.664, -2.209], [0.0, 5.327, -2.209], [0.0, 0.0, -2.209], [1.538, 2.664, -2.209], [3.076, 5.327, -2.209], [-4.614, 2.664, -0.315], [-3.076, 5.327, -0.315], [-1.538, 2.664, -0.315], [0.0, 5.327, -0.315], [0.0, 0.0, -0.315], [1.538, 2.664, -0.315], [3.076, 5.327, -0.315], [-6.152, 3.552, 0.315], [3.076, 3.552, 0.315], [-3.076, 3.552, 0.315], [-1.538, 6.215, 0.315], [-1.538, 0.888, 0.315], [0.0, 3.552, 0.315], [1.538, 6.215, 0.315], [-6.152, 3.552, 2.203], [3.076, 3.552, 2.203], [-3.076, 3.552, 2.203], [-1.538, 6.215, 2.203], [-1.538, 0.888, 2.203], [0.0, 3.552, 2.203], [1.538, 6.215, 2.203], [0.0, 1.776, 2.826], [1.538, 4.44, 2.826], [-4.614, 4.44, 2.826], [4.614, 4.44, 2.826], [-3.076, 1.776, 2.826], [-1.538, 4.44, 2.826], [0.0, 7.103, 2.826], [-0.006, 1.774, 4.727], [1.536, 4.44, 4.714], [-4.629, 4.447, 4.716], [4.618, 4.438, 4.728], [-3.076, 1.762, 4.717], [-1.528, 4.45, 4.716], [-0.001, 7.11, 4.727], [-6.168, 3.557, 5.371], [3.068, 3.564, 5.356], [-3.078, 3.553, 5.278], [-1.528, 6.226, 5.374], [-1.536, 0.874, 5.373], [0.01, 3.553, 5.355], [1.531, 6.205, 5.356], [-3.08, 3.554, 7.118], [1.524, 6.206, 7.25], [3.069, 3.569, 7.252], [0.011, 3.548, 7.248], [-6.168, 3.559, 7.279], [-1.53, 6.225, 7.283], [-1.541, 0.877, 7.282], [-3.073, 5.311, 7.761], [-4.605, 2.68, 7.757], [-1.563, 2.67, 7.759], [1.549, 2.661, 7.918], [-0.014, 5.315, 7.923], [3.067, 5.347, 7.925], [-0.004, 0.003, 7.996], [-3.294, 5.092, 9.597], [-1.656, 2.968, 9.592], [-4.312, 2.61, 9.589], [2.049, 2.627, 9.793], [-0.29, 4.893, 9.798], [2.854, 5.809, 9.804], [-7.69, 2.664, 9.981], [1.542, 4.446, 11.107], [-1.518, 1.407, 11.105], [-1.986, 5.964, 11.105], [-5.733, 3.29, 11.088], [3.86, 4.691, 11.985], [0.179, 6.32, 11.954], [0.62, 2.32, 11.982], [-3.055, 3.531, 12.038], [-3.729, 1.258, 12.604], [-0.761, 4.1, 12.591], [3.016, 2.594, 12.584], [0.007, 0.002, 12.603], [-2.258, 5.78, 13.599], [-1.525, 1.752, 13.601], [-5.371, 3.106, 13.587], [1.555, 4.436, 13.604], [-0.755, 3.986, 14.982], [-4.589, 5.319, 14.967], [-3.821, 1.333, 14.99], [-7.666, 2.665, 15.005], [-1.513, 1.793, 16.026], [-5.37, 3.088, 16.015], [1.547, 4.434, 16.01], [-2.301, 5.771, 16.024], [-3.061, 3.55, 16.739], [0.796, 2.212, 16.727], [0.016, 6.211, 16.702], [3.858, 4.893, 16.725], [-0.741, 3.992, 17.388], [-4.591, 5.331, 17.345], [-3.832, 1.338, 17.39], [-7.678, 2.664, 17.414], [-1.532, 1.751, 18.458], [-5.405, 3.072, 18.473], [1.544, 4.471, 18.445], [-2.242, 5.783, 18.459]]}}], "notes_on_the_results": {"notes": ["the search could add or remove atoms at the chemical potentials given, as if from a reservoir, and the interface energy includes what that gained; had the two crystals been their only source, with pure elements left over, the same cells would give 2.83 J/m², or less if those elements reacted in turn"]}, "run_times": ["structure search with the learned potential PET-MAD (171 atoms): 1,012 s on 16 vCPUs (AMD EPYC).", "r²SCAN relaxation in our DFT code (171 atoms): 221 s on 16 vCPUs (Intel Xeon).", "r²SCAN single point in our DFT code (171 atoms): 1,069 s on 16 vCPUs (Intel Xeon)."]}